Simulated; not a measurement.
{"film": "amorphous Ga–Zn oxide (Ga:Zn = 1:2)", "defect": "an oxygen vacancy", "method": "Plane-wave PAW DFT in VASP 6.6.1, with the potentials In_d, Ga_d_GW, Zn, O and H, at 450 eV, in a periodic amorphous cell of about 72 metal atoms, made self-consistent at the one k-point (¼, ¼, ¼). Each run begins with a rough one in PBEsol, which in a charged cell gives a BRMIX warning, as it starts from neutral atoms. Every run is a single point at a structure that r²SCAN relaxed in our DFT code, in a cell that a learned potential had quenched. A defect's structure is a minimum from a search about one site. It needn't be the lowest there, nor its charge the stable one. The cell has one defect for about 100 O, and a uniform background cancels any charge. Its O are matched to the perfect film's by the least movement, which also names any vacant site, and a distance from the defect is from the nearest of that site and its H. r²SCAN and LAK are meta-GGAs, and HSE06 is a screened hybrid. A shift is a core electron's binding energy, as XPS sees it, less its element's mean in the perfect cell. An initial-state shift has no hole, and is that of the depth of r²SCAN's 1s level, for the metals too. A shift with the hole comes from the cost in total energy of taking an electron from one atom's O 1s, In 3d, Ga 2p or Zn 2p shell and out of the cell, while the valence electrons relax, without spin, and the atoms and the other core electrons are held. That cost less the 1s level's depth is set against its mean over eight O, or two atoms of that metal, drawn at random from the perfect cell, and the difference is added to the initial-state shift. A defect's cell is aligned with the perfect one on the levels of the half of the atoms that lie furthest from the defect. The atoms described are any hydroxyl's O, the nearest metal to any H on metal and, where electrons are trapped, the nearby metal or pair of metals whose spheres gain most s electrons in r²SCAN. Beside an H, those must also match the metals that hold the electrons in our DFT code. If that leaves no O or no metal, the most changed one is added, which is that within 4 Å whose 1s level the defect moves most, up or down. In, Ga and Zn count as bonded to O within 2.65, 2.35 and 2.5 Å, and to H within 2.45, 2.2 and 2.25, and H to O within 1.3.", "film's_making": "The film is modelled by 7 cubic, periodic and stoichiometric cells of 156 atoms, with no surface and no hydrogen of their own. A learned potential cooled each from a melt, at 30 K/ps from 1,900 to 700 K, at no pressure. Most compositions were cooled more slowly, but those like this one then tend to crystallise. 1 more of this film's cells was dropped for beginning to crystallise. r²SCAN relaxed the cells to zero pressure, though a cube keeps a shear stress of about 1 GPa, and aged them: it put a vacancy (neutral, and +2) or a proton at each O, or a hydride beside each metal atom, relaxed, undid that and relaxed again, and kept any form that was over 0.04 eV lower with no O–O or metal–metal bond. A wider search can still find lower ones. A sputtered or ALD film isn't made so, and its structure may differ.", "known_errors": "An initial-state shift can have the wrong sign beside a defect: in our first 450 or so defects, r²SCAN's hole added 0.4 to 1.0 eV at a hydroxyl, and took 0.3 to 1.0 eV from a metal with trapped electrons, 0.2 ± 0.1 from a hydride's metal and 0.1 ± 0.2 from an O beside a vacancy. Beside a charged defect that was alone, with no free carriers, the shifts would be roughly 0.2 eV higher for each positive charge and lower for each negative one, which can be 100% of them, and that isn't added. The few drawn atoms leave the zero of the shifts with a hole unsure by about 0.04 eV, or 8% of a shift of 0.5 eV. In five defects' cells, a cutoff of 600 eV or four k-points moved r²SCAN's shifts by at most 0.01 eV, or 2% of their mean size. Between gases, such shifts were within about 5% of those of PySCF with all electrons, though each metal had only two or three gases. No larger cell was tried, and no second code has repeated a film.", "lab_check": "Against hydroxyls' measured O 1s shifts in eight crystalline hydroxides and oxyhydroxides, r²SCAN's were 14% (0.16 eV) off on average, mostly too small, which passes our bar of 25%. LAK's and HSE06's were 12% off. In amorphous InGaZnO₄, ZnGa₂O₄ and ZnAl₂O₄, seven separations of O 1s from a metal's line, less the same in that metal's own oxide, were 92% (0.23 eV) off in r²SCAN, which misses that bar, though the sources themselves scatter by 0.1 to 0.3 eV. The shifts of metal–metal bonds in GaSe and InSe had the right sign and were 33% too small, but are too few for a test. No shift at a vacancy or a hydride was checked.", "series": "XPS shifts: oxygen vacancies in amorphous Ga–Zn oxide (Ga:Zn = 1:2)", "cell": {"name": "cell 6, site 73", "atoms_with_no_defect": "Ga24 Zn48 O84", "side_Å": 12.54, "film's_density_g/cm³": 5.14}, "charge": "+2", "metals_about_the_vacant_site_in_the_perfect_film": "GaZn2", "atoms_within_4_Å_of_the_defect_or_described_below,_by_their_numbers_in_this_cell,_xyz_in_Å": "the vacant site: 0.00 0.00 0.00; Zn 50: -0.52 1.59 -1.74; Ga 17: -1.77 -0.78 1.50; O 99: 1.29 1.26 -2.07; O 138: -1.77 0.87 2.19; O 105: -2.82 -0.98 0.09; Zn 46: 2.21 -0.41 -1.97; O 95: -1.38 0.26 -2.82; O 76: -1.44 2.80 -0.64; O 147: -0.91 -2.07 2.30; Zn 44: -2.56 -0.85 -1.81; Zn 66: -1.95 2.56 1.26; Zn 53: 0.00 1.58 3.13; O 77: 3.32 -1.40 -0.71; O 148: 3.42 0.99 1.19; O 143: -0.23 3.18 2.10; Zn 47: 0.09 3.94 0.19; O 137: 1.89 3.45 0.27; O 121: 2.55 -1.93 2.31; Zn 41: 2.94 -0.14 2.67", "atoms": [{"line": "O 1s of atom 148", "is": "the most changed O within 4 Å", "neighbours_(and_how_many_O_each_metal_has)": "Ga at 1.83 Å (4 O), Zn at 1.88 Å (4 O), Zn at 1.92 Å (4 O)", "from_the_defect_Å": 3.75, "in_the_perfect_film": "Ga at 1.89 Å (4 O), Zn at 1.99 Å (4 O), Zn at 2.00 Å (4 O), Zn at 2.11 Å (4 O)", "moved_from_there_Å": 0.39, "initial-state_shift_in_r²SCAN_eV": -0.55, "of_which_the_change_from_the_perfect_film_eV": -0.85, "shift_with_the_hole_eV": {"r²SCAN": -0.48, "LAK": -0.48, "HSE06": -0.52}}, {"line": "Ga 2p of atom 17", "is": "the most changed metal within 4 Å", "neighbours": "O at 1.74, 1.76 and 1.79 Å; nearest metal Zn at 3.02 Å", "from_the_defect_Å": 2.45, "in_the_perfect_film": "O at 1.80, 1.82, 1.83 and 1.88 Å; nearest metal Zn at 3.10 Å", "moved_from_there_Å": 0.65, "initial-state_shift_in_r²SCAN_eV": 0.73, "of_which_the_change_from_the_perfect_film_eV": 1.5, "shift_with_the_hole_eV": {"r²SCAN": 0.7, "LAK": 0.67, "HSE06": 0.82}}], "other_atoms_within_4_Å": {"columns": "the atom (and its neighbours), its distance from the defect in Å, its initial-state shift in r²SCAN, and the change in that from the perfect film, in eV", "rows": ["Zn 50 (3 O, was 4 O) 2.41 0.94 1.30", "O 99 (GaZn2) 2.74 0.12 0.61", "O 138 (GaZn3) 2.95 0.75 0.75", "O 105 (GaZn2) 2.99 0.50 0.70", "Zn 46 (4 O) 2.99 0.84 0.94", "O 95 (GaZn2) 3.15 0.35 0.26", "O 76 (Zn4) 3.21 0.59 0.35", "O 147 (GaZn2) 3.22 0.08 0.69", "Zn 44 (4 O) 3.25 0.00 0.22", "Zn 66 (4 O) 3.46 0.06 0.21", "Zn 53 (4 O) 3.50 0.58 0.22", "O 77 (Zn4) 3.67 0.15 0.18", "O 143 (Zn4) 3.81 -0.26 0.17", "Zn 47 (5 O, was 4 O) 3.94 0.23 -0.24", "O 137 (GaZn2) 3.94 -0.73 -0.27", "O 121 (Zn3) 3.95 -0.63 0.05", "Zn 41 (4 O) 3.98 -0.48 -0.31"]}, "initial-state_shifts_in_r²SCAN_of_the_cell's_83_O": {"mean_change_from_the_perfect_film_of_the_11_within_4_Å_eV": 0.24, "greatest_eV": {"here": 0.93, "at_the_same_sites_in_the_perfect_film": 0.89}, "number_over_+0.8_eV": {"here": 3, "at_the_same_sites_in_the_perfect_film": 1}}, "rough_addition_to_the_shifts_beside_the_defect_if_it_were_alone,_with_no_background_or_free_carriers,_as_a_point_charge_in_the_film's_calculated_static_permittivity_eV": 0.5, "mean_seconds_for_one_hole_on_16_vCPUs,_with_the_last_two_starting_from_r²SCAN's_orbitals": {"the start in PBEsol": 248, "r²SCAN": 378, "LAK": 388, "HSE06": 2767}, "run_times": ["r²SCAN ground state, with core levels and field gradients, in VASP, 2 runs (155 to 156 atoms): 337 to 522 s each on 16 vCPUs (AMD EPYC).", "single points with a core hole in r²SCAN, then LAK, then HSE06, in VASP, 2 runs (155 atoms): 3,521 to 4,047 s each on 16 vCPUs (AMD EPYC, Intel Xeon).", "LAK ground state, with core levels and field gradients, in VASP (155 atoms): 867 s on 16 vCPUs (AMD EPYC).", "HSE06 ground state, with core levels and field gradients, in VASP (155 atoms): 3,082 s on 16 vCPUs (AMD EPYC)."]}